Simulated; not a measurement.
{"formula": "SrCa2V2O8", "space_group": "R-3", "property": "Bader charges", "method": {"name": "r²SCAN, with Bader's analysis of the density", "program": "our DFT code", "known_error": "In our tests on over 100 crystals, our DFT code's and VASP's mean charges of an element differed by 0.01 e in the median, and by about 0.3 e at most, in perchlorates, where our DFT code's match a calculation with all the electrons."}, "notes": ["Sites are numbered by element in the order of the structure's list, and are given only where an element's atoms differ by 0.05 e or more.", "A Bader charge is not an oxidation state: in a salt it's usually smaller, and in an alloy it also counts how the atoms share the space.", "Our own script averages the atoms' charges, and gives any maximum of the density on a bond between two like atoms of a non-metal or metalloid to those atoms.", "The remaining notes are on the crystal's structure and ground state.", "In our tests on thirteen oxides of pentavalent V, the gap in r²SCAN was from 13% narrower than the measured one to 30% wider, and more often wider."], "structure": {"cell": {"a": 5.518, "c": 19.304}, "sites": [["Sr", "3a", 0, 0, 0], ["Ca", "6c", 0, 0, 0.1988], ["V", "6c", 0, 0, 0.4084], ["O", "6c", 0, 0, 0.3213], ["O", "18f", 0.0032, 0.427, 0.2296]], "relaxed_in": "r²SCAN", "starting_structure": "a calculated one, made by putting other elements into a structure from the Materials Project or the Crystallography Open Database and relaxing it with the learned potential PET-OMat"}, "values": {"mean_charges_e": {"Sr": 1.68, "Ca": 1.64, "V": 2.23, "O": -1.18}, "charges_of_unlike_sites_e": {"O1": -1.12, "O2": -1.2}, "mean_basin_volumes_Å3": {"Sr": 16.8, "Ca": 11.7, "V": 7.2, "O": 14.4}}, "ground_state": {"method": "r²SCAN", "program": "our DFT code", "energy_above_hull_meV_per_atom": 0, "magnetic_order": "none"}, "run_times": {"this_property": ["Our DFT code, r²SCAN single point with Bader charges (13 atoms, 245 k-points): 14 s on 4 vCPUs (AMD EPYC)."]}}